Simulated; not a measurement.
{"formula": "Sr3Rh4Ga4", "space_group": "I-43m", "property": "Bader charges", "method": {"name": "r²SCAN, with Bader's analysis of the density", "program": "our DFT code", "known_error": "In our tests on over 100 crystals, our DFT code's and VASP's mean charges of an element differed by 0.01 e in the median, and by about 0.3 e at most, in perchlorates, where our DFT code's match a calculation with all the electrons."}, "notes": ["A Bader charge is not an oxidation state: in a salt it's usually smaller, and in an alloy it also counts how the atoms share the space.", "Our own script averages the atoms' charges, and gives any maximum of the density on a bond between two like atoms of a non-metal or metalloid to those atoms.", "Electrons between the atoms, as in an electride, count as an atom's unless the density has a maximum there."], "structure": {"cell": {"a": 7.742}, "sites": [["Sr", "6b", 0, 0.5, 0.5], ["Rh", "8c", 0.1296, 0.1296, 0.1296], ["Ga", "8c", 0.3114, 0.3114, 0.3114]], "relaxed_in": "r²SCAN", "starting_structure": "a calculated one, made by putting other elements into a structure from the Materials Project or the Crystallography Open Database and relaxing it with the learned potential PET-OMat"}, "values": {"mean_charges_e": {"Sr": 1.36, "Rh": -0.94, "Ga": -0.08}, "mean_basin_volumes_Å3": {"Sr": 19.4, "Rh": 22.8, "Ga": 20.6}}, "ground_state": {"method": "r²SCAN", "program": "our DFT code", "energy_above_hull_meV_per_atom": 29, "magnetic_order": "none"}, "run_times": {"this_property": ["Our DFT code, r²SCAN single point with Bader charges (11 atoms, 8×8×8 k-mesh): 31 s on 4 vCPUs (AMD EPYC)."]}}